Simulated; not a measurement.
{"film": "amorphous In–Ga–Zn oxide (In:Ga:Zn = 10:1:1)", "defect": "one added H", "method": "Plane-wave PAW DFT in VASP 6.6.1, with the potentials In_d, Ga_d_GW, Zn, O and H, at 450 eV, in a periodic amorphous cell of about 72 metal atoms, made self-consistent at the one k-point (¼, ¼, ¼). Each run begins with a rough one in PBEsol, which in a charged cell gives a BRMIX warning, as it starts from neutral atoms. Every run is a single point at a structure that r²SCAN relaxed in our DFT code, in a cell that a learned potential had quenched. A defect's structure is a minimum from a search about one site. It needn't be the lowest there, nor its charge the stable one. The cell has one defect for about 100 O, and a uniform background cancels any charge. Its O are matched to the perfect film's by the least movement, which also names any vacant site, and a distance from the defect is from the nearest of that site and its H. r²SCAN and LAK are meta-GGAs, and HSE06 is a screened hybrid. A quadrupole coupling, as NMR sees it, is C_Q = eQV_zz/h, where V_zz is the largest principal value in size of the electric field gradient at the nucleus, with the atoms at rest and no spin. η is that tensor's asymmetry, from 0 to 1, and near 1 the sign of C_Q means little. Q is 2.85783 for ²H, −25.58 for ¹⁷O, 772 for ¹¹⁵In, 107 for ⁷¹Ga and 122 for ⁶⁷Zn, in mb (Pyykkö, Mol. Phys. 116, 1328, 2018), the last good to 8%. The cores are frozen, so their polarisation is left out. The atoms described are any H, any hydroxyl's O, the nearest metal to any H on metal and, where electrons are trapped, the nearby metal or pair of metals whose spheres gain most s electrons in r²SCAN. Beside an H, those must also match the metals that hold the electrons in our DFT code. If that leaves no O or no metal, the most changed one is added, which is that within 4 Å whose 1s level the defect moves most, up or down. In, Ga and Zn count as bonded to O within 2.65, 2.35 and 2.5 Å, and to H within 2.45, 2.2 and 2.25, and H to O within 1.3.", "film's_making": "The film is modelled by 7 cubic, periodic and stoichiometric cells of 177 atoms, with no surface and no hydrogen of their own. A learned potential cooled each from a melt, at 30 K/ps from 1,900 to 700 K, at no pressure. Most compositions were cooled more slowly, but those like this one then tend to crystallise. 1 more of this film's cells was dropped for beginning to crystallise. r²SCAN relaxed the cells to zero pressure, though a cube keeps a shear stress of about 1 GPa, and aged them: it put a vacancy (neutral, and +2) or a proton at each O, or a hydride beside each metal atom, relaxed, undid that and relaxed again, and kept any form that was over 0.04 eV lower with no O–O or metal–metal bond. A wider search can still find lower ones. A sputtered or ALD film isn't made so, and its structure may differ.", "known_errors": "Against PySCF's r²SCAN with all electrons in 11 small molecules, the gradients at In, Ga and Zn were on average 10 to 12% too small with the usual potentials, and 2 to 4% with semicore ones, which free the next s and p shells. With either they were about 4% too small at O, and 3% too large at H. In four cells of amorphous InGaZnO₄, semicore potentials raised In's by 10%, Ga's by 9% and Zn's by 4%. No value here is corrected for that. In five defects' cells with the usual potentials, a cutoff of 600 eV or four k-points moved an element's in r²SCAN by under 1% on average. No larger cell was tried, and no second code has repeated a film.", "lab_check": "Against seven measured couplings of Zn, Ga and O in crystalline oxides and hydroxides, r²SCAN's median miss was 20%, which misses our bar of 15%, LAK's 20% and HSE06's 18%. r²SCAN's were 20 to 26% too small at three Ga, 43% at the one Zn, and up to 17% too large at three O. With semicore potentials, which we tried afterwards, its median miss was 18%. We found none at In or H, or in a film.", "series": "Quadrupole couplings: added H atoms in amorphous In–Ga–Zn oxide (In:Ga:Zn = 10:1:1)", "cell": {"name": "cell 4, site 123", "atoms_with_no_defect": "In60 Ga6 Zn6 O105", "side_Å": 13.36, "film's_density_g/cm³": 6.57}, "charge": "+1", "hydrogen_is": "a hydroxyl", "atoms_within_4_Å_of_the_defect_or_described_below,_by_their_numbers_in_this_cell,_xyz_in_Å": "H 177: 0.00 0.00 0.00; O 121: 0.26 0.31 0.92; O 173: -0.24 -0.75 -1.43; O 123: -1.77 1.86 -0.45; In 3: -0.70 2.10 1.51; In 41: 2.52 0.40 1.02; In 27: -1.15 -2.49 -0.56; In 18: -1.08 0.80 -2.50; O 99: 2.53 -1.35 -0.18; In 58: -0.11 -1.23 2.61; O 131: 0.06 -2.75 1.13; In 29: 1.74 -1.15 -2.18; O 113: -2.96 -1.37 -0.07; O 137: 2.38 2.47 0.66; O 133: 1.86 -0.24 2.99; In 28: -3.55 0.62 -0.49; O 109: 2.62 0.65 -2.46; O 77: -0.67 0.49 3.59", "nuclei": [{"nucleus": "²H of atom 177", "is": "a hydroxyl's H", "neighbours_(and_how_many_O_each_metal_has)": "nearest O at 1.002 and 1.64 Å; its O has In at 2.12 Å (6 O), In at 2.27 Å (5 O), In at 2.31 Å (6 O)", "C_Q_MHz": {"r²SCAN": 0.187, "LAK": 0.185, "HSE06": 0.188}, "η": {"r²SCAN": 0.02, "LAK": 0.02, "HSE06": 0.02}}, {"nucleus": "¹⁷O of atom 121", "is": "a hydroxyl's O", "neighbours_(and_how_many_O_each_metal_has)": "In at 2.12 Å (6 O), In at 2.27 Å (5 O), In at 2.31 Å (6 O); H at 1.002 Å", "from_the_defect_Å": 1.0, "in_the_perfect_film": "In at 2.04 Å (5 O), In at 2.14 Å (5 O), In at 2.17 Å (6 O)", "moved_from_there_Å": 0.04, "in_the_perfect_film_in_r²SCAN": {"C_Q_MHz": 5.01, "η": 0.34}, "C_Q_MHz": {"r²SCAN": -3.96, "LAK": -4.17, "HSE06": -4.0}, "η": {"r²SCAN": 0.3, "LAK": 0.23, "HSE06": 0.34}}, {"nucleus": "¹¹⁵In of atom 3", "is": "the most changed metal within 4 Å", "neighbours": "O at 2.06, 2.12, 2.21, 2.24, 2.24 and 2.63 Å; nearest metal In at 3.23 Å", "from_the_defect_Å": 2.68, "in_the_perfect_film": "O at 2.04, 2.08, 2.23, 2.27 and 2.30 Å; nearest metal In at 3.26 Å", "moved_from_there_Å": 0.08, "in_the_perfect_film_in_r²SCAN": {"C_Q_MHz": -340, "η": 0.5}, "C_Q_MHz": {"r²SCAN": -220, "LAK": -217, "HSE06": -230}, "η": {"r²SCAN": 0.69, "LAK": 0.68, "HSE06": 0.7}}], "other_atoms_within_4_Å": {"columns": "the atom (and its neighbours), its distance from the defect in Å, C_Q in MHz in the perfect film in r²SCAN, the same here in r²SCAN, LAK and HSE06, and η here in r²SCAN", "rows": ["O 173 (In3) 1.64 6.56 4.05 3.76 4.31 0.81", "O 123 (In4) 2.60 -2.19 -1.72 -1.67 -1.77 0.34", "In 41 (5 O) 2.75 180 161 158 171 0.56", "In 27 (5 O) 2.80 -162 -215 -213 -225 0.55", "In 18 (5 O) 2.84 174 193 191 206 0.38", "O 99 (In3) 2.87 4.66 5.13 4.78 5.39 0.50", "In 58 (6 O) 2.88 277 -283 -280 -297 0.56", "O 131 (In4) 2.97 -1.39 1.38 1.29 1.44 0.78", "In 29 (5 O) 3.02 82 -102 -101 -111 0.70", "O 113 (In3Ga) 3.26 2.02 2.15 2.04 2.29 0.96", "O 137 (In2Ga) 3.49 3.64 3.84 3.52 4.10 0.69", "O 133 (In4) 3.53 2.15 2.05 1.96 2.17 0.60", "In 28 (5 O) 3.64 189 188 187 196 0.70", "O 109 (In2Zn) 3.65 4.07 3.98 3.60 4.28 0.45", "O 77 (In4, was In3) 3.68 2.06 1.51 -1.33 1.67 0.86"]}, "run_times": ["r²SCAN ground state, with core levels and field gradients, in VASP, 2 runs (177 to 178 atoms): 537 to 661 s each on 16 vCPUs (Intel Xeon).", "LAK ground state, with core levels and field gradients, in VASP (178 atoms): 707 s on 16 vCPUs (Intel Xeon).", "HSE06 ground state, with core levels and field gradients, in VASP (178 atoms): 3,223 s on 16 vCPUs (Intel Xeon)."]}